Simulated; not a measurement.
{"formula": "MgAl2Se4", "space_group": "I-42m", "property": "electronic permittivity and Born charges", "method": {"name": "HSE06 perturbation theory, with the ions held, on the structure from r²SCAN+rVV10", "program": "dft", "known_error": "In our tests of HSE06 on 19 crystals without moments, the electronic permittivity was typically 2% from the measured one, and at worst 35% too low."}, "notes": ["The indices and the reflectance, at normal incidence, hold well below the gap and above the vibrations, and the polarisability is by Clausius and Mossotti's relation. A single permittivity is a mean over directions, and the single index and the reflectance follow from the mean electronic permittivity. The principal indices are listed lowest first, and the birefringence is their spread.", "Tensors have x along a and y in the plane of a and b, and a Born tensor is that of the atom at its site's listed position, with a row for each direction of the field.", "The structure's stability wasn't tested in HSE06.", "The remaining notes are on the crystal's structure and ground state.", "The gap in r²SCAN+rVV10 is typically 20 to 30% too narrow, by our tests."], "caution": "Some of these results are doubtful; see the notes after them.", "values": {"electronic_permittivity": 4.97, "refractive_index": 2.23, "principal_refractive_indices": [2.181, 2.254, 2.254], "birefringence": 0.073, "reflectance_below_the_gap": 0.145, "electronic_polarisability_Å3_per_formula_unit": 23.7, "electronic_permittivity_tensor": [[5.08, 0, 0], [0, 5.08, 0], [0, 0, 4.76]], "born_charges_e": [{"site": "Mg", "mean": 2.0, "tensor": [[1.72, 0, 0], [0, 1.72, 0], [0, 0, 2.57]]}, {"site": "Al", "mean": 2.42, "tensor": [[2.72, -0.24, 0], [0.24, 2.72, 0], [0, 0, 1.81]]}, {"site": "Se", "mean": -1.71, "tensor": [[-1.79, 0.6, -0.26], [0.6, -1.79, -0.26], [-0.22, -0.22, -1.55]]}]}, "structure": {"cell": {"a": 5.442, "c": 11.75}, "sites": [["Mg", "2a", 0, 0, 0], ["Al", "4d", 0, 0.5, 0.25], ["Se", "8i", 0.231, 0.231, 0.3725]], "relaxed_in": "r²SCAN+rVV10", "starting_structure": "a calculated one from the Alexandria database"}, "ground_state": {"method": "r²SCAN+rVV10", "program": "dft", "energy_above_hull_meV_per_atom": 18, "magnetic_order": "none"}, "notes_on_the_results": {"notes": ["Those differ slightly, which adds to the error of any difference between the runs, and can by itself fail a check.", "The field's k-mesh was a little too coarse. So HSE06's response is corrected by two thirds of the change that r²SCAN shows from that mesh to a converged one, since HSE06's electronic permittivity changed by about that share in our tests. Uncorrected, the mean electronic permittivity is 4.88.", "The remaining notes are on the crystal's structure and ground state.", "The crystal lies 18 meV per atom above another structure of this formula, one built by analogy with a form of ZnAl₂Se₄, in space group I-4."]}, "run_times": {"this_property": ["HSE06 single point (7 atoms, 32 k-points): 11 s on 16 vCPUs (Intel Xeon).", "HSE06 DFPT permittivity and Born charges with their ground state (7 atoms, 32 k-points): 6.3 min on 16 vCPUs (Intel Xeon).", "r²SCAN DFPT permittivity and Born charges with their ground state (7 atoms, 32 k-points): 93 s on 4 vCPUs (Intel Xeon).", "r²SCAN DFPT permittivity and Born charges with their ground state (7 atoms, 75 k-points, further k-points of its own for the field's response): 17 s on 4 vCPUs (AMD EPYC).", "Together these used 1.9 vCPU-hours."]}}